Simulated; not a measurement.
{"step": "MoO2F* → MoOF* + O*", "face": "Mo(321)", "about": "Part of a network of reactions for the thermal atomic layer deposition of Mo on itself. The slab was cut from the crystal at rev-vdW-DF2's lattice (a = 3.149 Å), and is 8.2 Å thick, with its lowest 45% of atoms held. It has narrow (110) terraces, between close-packed steps. In rev-vdW-DF2's tests of this slab with Cl, CO and an adatom, a finer k-mesh than the energies' moved an energy of adsorption by up to 0.02 eV (0.9%), a wider cell (where the site was the same) by 0.010 eV (0.5%), and more held layers by 0.007 eV (0.4%), where the percentages are of those energies' mean size.", "method": "Plane-wave PAW DFT in our DFT code. rev-vdW-DF2 made the structures and vibrations, from starts that learned potentials proposed, and r²SCAN+rVV10, optB88-vdW and RPBE are single points on those structures. optB88-vdW is close kin to rev-vdW-DF2, so their agreement shows little, and RPBE has no dispersion, so it binds large fragments too weakly. A star marks what is adsorbed. Each fragment is alone in its cell on a clean face, where a film that grows is crowded and rough. Energies are electronic, with no zero-point energy unless they say so. The slab is Mo66, with its lowest 30 atoms held, in a cell of 1.11 nm² by 25 Å, with a dipole correction. Its k-mesh is 2×2 shifted for structures and 3×3 for energies, which are extrapolated from a Gaussian smearing of 0.2 eV. Each energy had a search for lower electronic states. rev-vdW-DF2's also tested for a magnet, and the other methods have spin only where it found one. Wavenumbers are with the slab held still, so by the reduced mass the stretch of a bond to one of its atoms is too low, by up to about half where that atom is much the lighter. Reactants and products are each at their lowest found, and apart, from runs that aren't among those timed here. Atoms count as bonded within 1.22 times the sum of their covalent radii plus 0.1 Å, and hollows of different stacking aren't told apart.", "search": "The learned potential PET-MAD began 18 scans and 40 guesses with the bonds half made, and refined the lowest, which it also tried at 24 other places. Another learned potential climbed from 32 copies of the lowest tops. DFT tried 2 of the lowest paths, and a lower one may exist. Moves between sites and conformers are taken to be faster than the step. One calculator jumped between all these structures, which is the likely cause of any warning on its trajectory's energy.", "known_errors": ["Against 15 barriers of small molecules on Ru, Rh, Ir and NiAl, derived from measurements (three are those of functionals that match molecular beams, one of them RPBE), the mean absolute error was 0.41 eV (46% of the mean size) in rev-vdW-DF2, 0.50 (55%) in r²SCAN+rVV10, 0.35 (39%) in optB88-vdW and 0.16 (18%) in RPBE. On average rev-vdW-DF2 put the 7 from the gas 0.56 eV (77%) too low, the 5 splittings on the surface 0.29 eV (31%) too low and the 3 recombinations 0.28 eV (22%) too high. In rev-vdW-DF2, 29 differences between them of over 0.2 eV (0.87 on average) were 58% off, and 86% had the right sign. So rev-vdW-DF2 missed our pass mark (0.2 eV and 25%, with differences under 50% off and 85% right in sign). RPBE met it. Trends between faces are barely tested. No measured case had a halogen, a precursor or a large ligand, or was on Mo or a silicide.", "In all 26 whole reactions that were checked against tabulated enthalpies (of metal halides, carbonyls and RuO₄), all four methods put the way from the gaseous precursor to the film too far uphill, by a mean 1.6 to 1.9 eV a molecule (47% to 57% of the mean size). Their spread doesn't show this error, and how it's shared among the steps is unknown.", "A random 162 steps were searched again on PET-MAD alone, about three times as hard and from another seed. In rev-vdW-DF2 its top was over 0.1 eV lower (about 14% of a typical barrier) in 24, and that much higher in 11. Only 10 of the lower ones were converged saddles that lead to the products, and those were at most 0.5 eV lower.", "As a test of the program alone, VASP made r²SCAN+rVV10 single points on the same structures for 1099 steps of smaller fragments without spin. Its barriers differed from our DFT code's by a mean 0.004 eV (0.6% of their mean size), and by at most 0.03."], "outcome": "The top is a saddle that was converged on DFT's forces, with a negative curvature along its mode. DFT relaxations from its two sides gave the structures before and after it. Those could stop at 0.05 eV/Å, so either may be a shelf and no true minimum.", "top_above_the_reactants_eV": {"rev-vdW-DF2": 0.69, "r²SCAN+rVV10": 0.69, "optB88-vdW": 0.68, "RPBE": 0.62, "range": "0.07 eV, 10% of their mean size (0.01 eV without RPBE)"}, "reaction_energy_eV": {"rev-vdW-DF2": -0.37, "r²SCAN+rVV10": -0.45, "optB88-vdW": -0.37, "RPBE": -0.35, "range": "0.10 eV, 26% of their mean size (0.08 eV without RPBE)", "signs": "agree"}, "rates": {"about": "By transition-state theory, at kT/h over the highest in free energy of the top and the two sides, with no tunnelling, diffusion or count of equivalent paths. Where two fragments meet, a constant is per site, and is to be multiplied by both coverages. The adsorbate's atoms vibrate harmonically on a rigid slab, with imaginary modes and those under 50 cm⁻¹ raised to that, which understates the entropy of what is loosely bound.", "°C": [200, 300, 400], "forward": {"rev-vdW-DF2_zero_point_change_to_the_top_eV": -0.03, "rev-vdW-DF2_prefactor_over_the_top_at_300_°C_per_s": "1.3e+13", "log10_rate_constant_per_s": {"rev-vdW-DF2": [6.1, 7.4, 8.3], "r²SCAN+rVV10": [6.1, 7.4, 8.3], "optB88-vdW": [6.2, 7.4, 8.3], "RPBE": [6.8, 8.0, 8.8], "range": [0.7, 0.6, 0.5], "range_without_RPBE": [0.1, 0.0, 0.0]}}, "backward": {"rev-vdW-DF2_zero_point_change_to_the_top_eV": -0.02, "rev-vdW-DF2_prefactor_over_the_top_at_300_°C_per_s": "1.7e+13", "log10_rate_constant_per_s": {"rev-vdW-DF2": [2.2, 4.1, 5.5], "r²SCAN+rVV10": [1.4, 3.5, 4.9], "optB88-vdW": [2.3, 4.2, 5.6], "RPBE": [3.1, 4.9, 6.1], "range": [1.7, 1.4, 1.2], "range_without_RPBE": [0.9, 0.7, 0.7]}}}, "in_rev-vdW-DF2": {"apart": {"MoO2F*": "Mo to 6 Mo; O to 3 Mo; O to 2 Mo", "MoOF*": "Mo to 6 Mo; F to 1 Mo; O to 2 Mo", "O*": "O to 3 Mo"}, "along_the_path": {"before": {"eV_against_the_top_on_the_structures_mesh": -0.64, "parting_Mo1–O3_Å": 2.1, "bonded": "Mo to 6 Mo; O to 3 Mo; O to 2 Mo"}, "top": {"eV_against_the_top_on_the_structures_mesh": 0.0, "parting_Mo1–O3_Å": 2.93, "bonded": "Mo to 6 Mo; O to 4 Mo; O to 2 Mo"}, "after": {"eV_against_the_top_on_the_structures_mesh": -0.69, "parting_Mo1–O3_Å": 3.55, "bonded": "Mo to 6 Mo; O to 3 Mo; O to 2 Mo"}}, "at_the_top": {"bonds_to_the_slab_Å": {"Mo1–Mo(s)": [2.59, 2.69, 2.83, 2.98, 3.0, 3.09], "O3–Mo(s)": [2.02, 2.05, 2.45, 2.45], "O4–Mo(s)": [2.02, 2.03]}, "own_bonds_Å": {"Mo1–F2": 1.89, "Mo1–O4": 2.01}, "bader_charge_e": -1.86, "bader_charges_e": {"Mo1": 0.9, "F2": -0.61, "O3": -1.08, "O4": -1.06}, "work_function_eV": {"clean": 4.45, "with_it": 5.01}, "d_band_centre_of_the_bonded_atoms_when_clean_eV": -0.18, "largest_move_of_a_slab_atom_Å": 0.14, "wavenumbers_cm-1": "199i 46 106 123 135 170 363 388 427 445 513 605", "structure_Å": "Mo1 0.00 0.00 0.92; F2 0.30 0.74 2.62; O3 1.42 2.56 0.79; O4 -1.46 -1.27 1.45; Mo(s) -0.87 0.15 -1.52; Mo(s) 1.18 -1.72 -1.36; Mo(s) 2.10 0.68 -0.63; Mo(s) 0.00 2.51 -0.69; Mo(s) -2.81 -0.62 0.09; Mo(s) -0.79 -2.58 0.06; Mo(s) 1.10 4.86 0.00; Mo(s) 3.21 3.03 -0.01"}}, "run_times": ["a search for a fragment's poses with the learned potential PET-MAD (70 atoms): 398 s on 16 vCPUs (Intel Xeon).", "a search for a step's saddles with the learned potential PET-MAD (70 atoms): 374 s on 16 vCPUs (Intel Xeon).", "rev-vdW-DF2 search for a saddle and its ends in our DFT code, with the learned potential PET-MAD choosing the steps (70 atoms): 650 s on 16 vCPUs (AMD EPYC).", "rev-vdW-DF2 relaxation of a slab in our DFT code (66 atoms): 29 s on 16 vCPUs (AMD EPYC).", "rev-vdW-DF2 single point on a slab in our DFT code, with a search for lower electronic states, 3 runs (66 to 70 atoms): 16 to 424 s each on 16 vCPUs (AMD EPYC).", "r²SCAN+rVV10 single point on a slab in our DFT code, with a search for lower electronic states, 2 runs (66 to 70 atoms): 117 to 145 s each on 16 vCPUs (AMD EPYC).", "optB88-vdW single point on a slab in our DFT code, with a search for lower electronic states, 2 runs (66 to 70 atoms): 36 to 48 s each on 16 vCPUs (AMD EPYC).", "RPBE single point on a slab in our DFT code, with a search for lower electronic states, 2 runs (66 to 70 atoms): 34 to 52 s each on 16 vCPUs (AMD EPYC).", "searches for saddles and their ends with a learned potential, and not DFT (70 atoms): 6 s on one shared H100.", "rev-vdW-DF2 force constants of an adsorbate by finite differences in our DFT code (70 atoms): 459 s on 16 vCPUs (Intel Xeon)."]}